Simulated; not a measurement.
{"formula": "LiScGe2O6", "space_group": "P2_1/c", "property": "relaxed structure and formation energy", "method": {"name": "r²SCAN", "program": "dft", "known_error": "On oxides and halides in our tests, it missed measured formation enthalpies by 0.07 eV per atom and volumes by 1% on average. Its competing phases and elements may have used any of our builds. Put on one zero, their energies agreed within 0.13 meV per atom in nine of ten, but about one magnetic run in fifty ended in another state."}, "notes": ["A learned potential took the relaxation's first steps, and DFT finished it. No distortion of lower symmetry was looked for, except any that an order of spins or orbitals brings, so the crystal may be unstable against one.", "The hull is built from a list of measured and predicted phases of these elements, in the same method. Most of those were relaxed by a learned potential and then loosely by DFT, which in a few left the potential's cell as it was.", "In our tests the cohesive energies of 22 transition metals missed by 0.4 eV per atom on average, and a compound carries its elements' errors in proportion.", "A label such as Ge1 counts that element's sites, in the structure's order.", "The formation energy is relative to bcc Li, hcp Sc (ferromagnetic in r²SCAN, unlike the real metal; the moments lower that metal by about 40 meV per Sc atom), diamond Ge and O₂ molecules.", "Our list of phases has no other structure of this formula, so none was compared.", "The gap in r²SCAN is typically 20 to 30% too narrow, by our tests."], "values": {"formation_energy_eV_per_atom": -2.436, "energy_above_hull_meV_per_atom": 1, "cohesive_energy_eV_per_atom": 5.48, "band_gap_eV": 4.53, "gap_is_direct": true, "least_direct_gap_eV": 4.53, "density_g_per_cm3": 4.14, "volume_Å3_per_atom": 11.75, "magnetic_order": "none", "dimensions_of_bonding": 3, "is_polar": false, "nearest_neighbours_Å": {"Ge–O": 1.72, "Sc–O": 1.99, "Li–O": 2.02}, "neighbours": {"Li": "6 O (5 at 2.02 to 2.28 and 1 at 2.61 Å) [LiO₆ octahedron, uneven bonds, angles 73 to 110°]", "Sc": "6 O at 1.99 to 2.22 Å [ScO₆ octahedron, uneven bonds, angles 80 to 102°]", "Ge1 and Ge2": "4 O at 1.72 to 1.78 Å [GeO₄ tetrahedron, angles 101 to 118°]", "O1": "2 Ge at 1.77 and 1.78 Å (125° apart) and 1 Li at 2.61 Å", "O2 and O6": "1 Ge at 1.72 Å, 1 Li at 2.02 to 2.21 Å and 1 Sc at 1.99 to 2.03 Å", "O3 and O4": "1 Ge at 1.75 to 1.76 Å, 1 Li at 2.11 to 2.15 Å and 2 Sc at 2.11 to 2.22 Å", "O5": "2 Ge at 1.76 and 1.77 Å (128° apart) and 1 Li at 2.28 Å"}, "shortest_distances_of_other_pairs_Å": {"Li–Ge": 2.9, "Li–Sc": 3.05, "Ge–Ge": 3.15, "Sc–Sc": 3.31, "Sc–Ge": 3.39}, "lowest_mixture_of_other_formulas": [{"formula": "Sc2Ge2O7", "space_group": "Fd-3m", "share_of_atoms": 0.55, "formation_energy_eV_per_atom": -2.771, "structure_is_from": "the Materials Project"}, {"formula": "Li2GeO3", "space_group": "C2/c", "share_of_atoms": 0.3, "formation_energy_eV_per_atom": -2.133, "structure_is_by_analogy": true}, {"formula": "GeO2", "space_group": "P4_2/mnm", "share_of_atoms": 0.15, "formation_energy_eV_per_atom": -1.818, "structure_is_from": "the Materials Project"}], "energy_above_that_mixture_meV_per_atom": 1}, "structure": {"cell": {"a": 9.695, "b": 9.108, "c": 5.457, "beta": 102.73}, "sites": [["Li", "4e", 0.2467, 0.0037, 0.4675], ["Sc", "4e", 0.2486, 0.647, 0.4673], ["Ge", "4e", 0.0544, 0.1635, 0.8099], ["Ge", "4e", 0.4498, 0.1613, 0.249], ["O", "4e", 0.1089, 0.1898, 0.1397], ["O", "4e", 0.1336, 0.0052, 0.7383], ["O", "4e", 0.1319, 0.6675, 0.7531], ["O", "4e", 0.365, 0.6699, 0.1847], ["O", "4e", 0.3798, 0.2125, 0.509], ["O", "4e", 0.381, 0.5121, 0.6906]], "relaxed_in": "r²SCAN", "before_relaxation": {"source": "a calculated one from the Materials Project", "space_group": "P2_1/c", "cell": {"a": 9.833, "b": 9.221, "c": 5.531, "beta": 102.81}, "sites": [["Li", "4e", 0.2453, 0.0087, 0.4674], ["Sc", "4e", 0.2491, 0.6465, 0.4691], ["Ge", "4e", 0.0534, 0.1631, 0.81], ["Ge", "4e", 0.4507, 0.161, 0.2451], ["O", "4e", 0.1095, 0.192, 0.1386], ["O", "4e", 0.1331, 0.0046, 0.7428], ["O", "4e", 0.1325, 0.6683, 0.7523], ["O", "4e", 0.3645, 0.6706, 0.1882], ["O", "4e", 0.3799, 0.2149, 0.502], ["O", "4e", 0.3808, 0.5117, 0.6904]]}}, "notes_on_the_results": {"notes": ["Through its 6 O, Li shares edges with 3 Sc and 1 Ge, and corners with 6 Ge. Through its 6 O, Sc shares edges with 3 Li and 2 Sc, and corners with 6 Ge. Through its 4 O, Ge1 shares corners with 4 Li, 3 Sc and 2 Ge (Ge–O–Ge 125°). Through its 4 O, Ge2 shares an edge with 1 Li, and corners with 2 Li, 3 Sc and 2 Ge (Ge–O–Ge 128°).", "The Li₂GeO₃ in the mixture lies 5 meV per atom below a measured form, which is in space group Cmc2_1 (COD 8103600).", "The relaxed crystal is itself among the listed phases, one from the Materials Project, and the Materials Project or the COD lists a sample in its space group.", "No moments survive from a start with parallel spins.", "The band gap is direct, at Γ."]}, "run_times": {"relaxation_and_ground_state": ["The learned potential PET-MAD, first guess at the structure, which DFT may not use (40 atoms): 22 s on 4 vCPUs (AMD EPYC).", "r²SCAN single point, 2 runs (40 atoms): 11 s (24 k-points, spin-polarised) and 16 s (84 k-points) on 16 vCPUs (AMD EPYC).", "r²SCAN relaxation (40 atoms, 24 k-points, 5 steps): 17 s on 16 vCPUs (AMD EPYC).", "r²SCAN single point with band energies, 3 runs (40 atoms, 24 k-points): from 8 s (bands at 10 k-points) to 26 s (bands at 58 k-points) on 16 vCPUs (AMD EPYC), summing to 53 s.", "Together these used 27 vCPU-minutes."]}}